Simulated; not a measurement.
{"formula": "BaGe4O9", "space_group": "P321", "property": "second-order optical susceptibility", "method": {"name": "r²SCAN perturbation theory to third order, for the electrons at low frequency with the ions held", "program": "The DFT code, with our own scripts for the figures over directions", "known_error": "In our tests on 17 crystals with gaps over 1.5 eV in r²SCAN, a main entry was typically 15% from the one measured with infrared light and at worst 3 times it, in NaNO₂, and small entries were far rougher."}, "notes": ["The response has local fields but no excitons, and keeps r²SCAN's own gap, which is about 4.0 eV on its k-mesh, though a mesh can miss the band edges.", "d is half of χ⁽²⁾, in Voigt's notation with x along a and z along c. Symmetry, and Kleinman's at low frequency, gives the entries that aren't listed, and all change sign in the inverted crystal.", "A powder's d is Kurtz and Perry's root mean square over orientations, which ignores phase matching. The largest d is a size, without its sign.", "Miller's ratio is the powder's d over the cube of the mean linear susceptibility.", "The remaining notes are on the crystal's structure and ground state.", "The gap in r²SCAN is typically 20 to 30% too narrow, by our tests."], "structure": {"cell": {"a": 11.649, "c": 4.755}, "sites": [["Ba", "3e", 0.332, 0, 0], ["Ge", "1a", 0, 0, 0], ["Ge", "2d", "1/3", "2/3", 0.1011], ["Ge", "3f", 0.821, 0, 0.5], ["Ge", "6g", 0.1498, 0.6625, 0.5916], ["O", "3f", 0.5179, 0, 0.5], ["O", "6g", 0.0636, 0.1519, 0.2352], ["O", "6g", 0.1115, 0.7868, 0.6916], ["O", "6g", 0.182, 0.5885, 0.8753], ["O", "6g", 0.2501, 0.5137, 0.3256]], "relaxed_in": "r²SCAN", "starting_structure": "a calculated one from the Materials Project"}, "values": {"powder_d_pm_per_V": 0.2, "largest_d_with_pump_and_harmonic_polarised_alike_pm_per_V": 0.29, "light_polarised_for_that_d": "along a", "d_pm_per_V": {"d11": -0.29}, "refractive_indices_for_light_polarised": {"across c": 1.807, "along c": 1.786}, "miller_ratio_pm_per_V": 0.018}, "measured": ["Measured: refractive index 1.797 (at 589 nm, in the basal plane, polarizing microscope).", "Measured: refractive index 1.783 (at 589 nm, along c, polarizing microscope)."], "ground_state": {"method": "r²SCAN", "program": "dft", "energy_above_hull_meV_per_atom": 0, "magnetic_order": "none"}, "notes_on_the_results": {"notes": ["The remaining notes are on the crystal's structure and ground state.", "The crystal's relaxation began in space group P3 with 42 atoms in the primitive cell, and ended within 0.03 Å of the higher symmetry of space group P321."]}, "run_times": {"this_property": ["r²SCAN DFPT Raman tensors and χ⁽²⁾ with their ground state (42 atoms, 6 k-points, 54-point k-mesh for the density and further k-points of its own for the field's response): 6.2 min on 16 vCPUs (AMD EPYC)."]}}